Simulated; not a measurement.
{"property": "migration barrier of a dopant or an impurity", "host": "Cu2O", "host_structure": "cuprite", "guest": "Li", "defect": "interstitial Li", "charge": 1, "unpaired_electrons": 0, "choice_of_charge": "Only this charge was tried. It needn't be the stable one at a given Fermi level.", "definition": "The highest point of the lowest path that was found on which the guest can travel without end in at least one direction, counted from the defect's lowest form (a form is a relaxed local minimum), at a fixed charge and spin. As for diffusion in equilibrium, the path needn't pass through that form, though a guest that starts there has to get out of it first. The guest may take a host atom's site while that atom stays beside it (within 3.3 Å for the lowest form, unless the path has a lower one, and about 4.7 Å on the way, or 0.3 Å more in the larger cell). It leaves out the energy to form the defect, and any trapping at others.", "method": "Plane-wave PAW DFT in our DFT code, on the host's r²SCAN lattice, with the supercell fixed and all atoms free. Forms were relaxed from many starts and joined by climbing-image elastic bands, in r²SCAN at 420 eV, in 96 sites with one mean-value k-point. The search then went on from its low forms and hops in 192 sites with one mean-value k-point. In all it took 72 relaxations and 35 bands in r²SCAN. r²SCAN's barrier is from single points on the deciding structures, at 520 eV with 2×2×2 k-points. HSE06's adds to each of those the change from r²SCAN to HSE06 in the 96-site cell, where both relaxed the forms and the bands. HSE06 had no search of its own. The barrier has no spin polarisation. Single points at 420 eV, with the searches' k-points, then tested the lowest form and the highest saddle against r²SCAN's triplet and, if that lay under 2.5 eV above, against a start with opposite spins. Warnings about magnetism can come from those. A charged cell has a uniform background, and no correction, which would nearly cancel in a barrier. There is no zero-point, thermal, spin–orbit or added dispersion term.", "known_errors": "Against measured barriers of interstitials, r²SCAN missed 13 in covalent semiconductors, mostly silicon, by 0.11 eV on average (at worst 0.75 too low); 5 of H, Li and He in TiO₂, SnO₂ and In₂O₃ by 0.42 eV on average (at worst 1.15 too low); and 10 loosely measured ones, most in nitrides, by 0.43 eV on average (at worst 1.15 too low). HSE06 did about as well. None was of a halogen or in HfO₂, ZrO₂ or Al₂O₃, and a measured barrier can include trapping or be along a harder direction. The search can miss a lower form or path. A second one, with other random starts and twice the effort, moved 3 of 97 barriers by over 0.1 eV. VASP, on the same structures, came within 0.02 eV of 18 r²SCAN barriers of closed-shell defects in hosts with a gap, on average, and 0.11 at worst.", "migration_barrier_eV": {"r2SCAN": 0.1, "HSE06": 0.04}, "r2SCAN_barrier_is_for_travel": "in all three dimensions", "directions": {"about": "These are r²SCAN's as relaxed, and those by extent count from form A. Directions and planes are in the conventional cell, and stand for their equivalents, which together may span more dimensions than one path does. All but the lowest had a lighter search, and so are upper bounds.", "r2SCAN_barriers_by_extent_of_travel_eV": {"in all three dimensions": 0.11}}, "path": {"about": "Structures and energies here are r²SCAN's as relaxed, before the final single points, and energies count from form A. A letter stands for all of a form's copies by symmetry, and a hop may be taken either way. Up to five of the lowest forms are listed, with those on the path. Other atoms than those named may lie well off their sites.", "forms": {"A": {"r2SCAN_energy_eV": 0.0, "is": "Li between the sites. Nearest to the guest are 4 O at 2.06 to 2.07 Å and 2 Cu at 2.46 Å."}, "B": {"r2SCAN_energy_eV": 0.24, "is": "Li 0.7 Å from a site of Cu, with a displaced Cu atom 2.6 Å from it. Nearest to the guest are 2 O at 1.80 to 1.86 Å."}, "C": {"r2SCAN_energy_eV": 0.24, "is": "Li between the sites. Nearest to the guest are 2 O at 1.84 Å."}}, "hops": [{"hop": 1, "between": ["A", "A"], "largest_moves": "Li by 1.5 Å", "r2SCAN_energies_along_it_eV": [0.0, 0.08, 0.11, 0.09, 0.02], "is_the_highest": true}], "a_sequence_of_hops_that_repeats": [1, 1], "at_the_highest_saddle": "Nearest to the guest are 3 O at 1.92 to 1.98 Å and 1 Cu at 2.38 Å."}, "r2SCAN_as_relaxed_by_sites_in_the_supercell_eV": {"96": 0.09, "192": 0.11, "96, for the larger cell's form and saddle": 0.07}, "structures": {"about": "The cells are the host's r²SCAN ones. The atoms are those within 4.5 Å of the guest, in Å from it, as r²SCAN relaxed them. The saddle needn't lie beside the lowest form.", "space_group": "Pn-3m (224)", "conventional_cell_ang": [[4.246, 0.0, 0.0], [0.0, 4.246, 0.0], [0.0, 0.0, 4.246]], "supercell_ang": [[8.491, 8.491, 8.491], [-8.491, 8.491, -8.491], [-8.491, 8.491, 8.491]], "lowest_form": ["Li 0.00 0.00 0.00", "O 1.81 -0.01 0.97", "O -1.81 0.01 0.97", "O 0.01 -1.82 -0.98", "O 0.00 1.82 -0.98", "Cu -1.74 1.74 -0.01", "Cu 1.74 -1.74 -0.02", "Cu 1.08 1.12 2.25", "Cu -1.11 -1.07 -2.26", "Cu 1.11 1.07 -2.26", "Cu -1.08 -1.11 2.25", "Cu 3.05 0.99 0.01", "Cu -3.05 -0.99 0.01", "Cu -1.00 -3.05 -0.02", "Cu 1.00 3.06 -0.02", "Cu 3.02 -0.97 2.04", "Cu -3.02 0.97 2.04", "Cu -0.96 3.02 -2.06", "Cu 0.96 -3.02 -2.06", "O 0.08 -2.22 3.17", "O -0.08 2.22 3.17", "O -2.22 0.08 -3.19", "O 2.22 -0.08 -3.19", "Cu 1.16 -3.25 2.07", "Cu -1.15 3.25 2.07", "Cu -3.25 1.15 -2.09", "Cu 3.26 -1.15 -2.09", "Cu 1.07 -1.07 4.22", "Cu -1.07 1.07 4.22", "Cu 1.07 -1.07 -4.24", "Cu -1.07 1.07 -4.24"], "highest_saddle": ["Li 0.00 0.00 0.00", "O 1.34 -1.37 -0.14", "O -0.58 0.56 1.80", "O -0.57 0.53 -1.82", "Cu 0.77 -0.91 -2.06", "Cu 0.49 2.04 1.26", "Cu -2.06 -0.53 1.25", "Cu -1.78 1.74 -1.12", "Cu 2.58 -0.49 0.91", "Cu 0.45 -2.62 0.91", "Cu 0.41 -0.44 3.01", "O 1.59 2.74 -0.09", "O -2.74 -1.63 -0.10", "Cu 2.61 1.64 -1.18", "Cu -1.65 -2.65 -1.20", "Cu 0.40 1.56 -3.05", "Cu -1.61 -0.42 -3.05", "Cu 2.47 -2.51 -1.10", "Cu -1.61 1.57 2.98", "O -2.81 2.78 -0.02", "Cu 0.48 3.78 -1.12", "Cu -3.80 -0.52 -1.12", "O 3.61 0.58 2.01", "O -0.62 -3.65 2.00", "Cu -1.65 3.80 1.00", "Cu -3.82 1.61 1.00", "O 3.59 0.53 -2.28", "Cu 2.56 1.66 3.07", "Cu -1.69 -2.60 3.07", "O -0.56 -3.67 -2.30", "Cu 2.68 -0.56 -3.48", "Cu 0.52 -2.77 -3.51"]}, "warnings_in_any_run_including_those_set_aside": {"cutoff_below_recommended": "The cutoff of 420 eV is below the recommended 500 eV.", "neb_end_point": "The last end point is roughly 0.003 eV above its minimum, with a residual force of 0.0269 eV/Å, so the barrier from this end point is underestimated.", "lost_moment": "An atom or the cell lost its initial magnetic moment.", "no_starting_moments": "The calculation may have missed a lower-energy magnetic state."}, "run_times": ["a first look at one charge, with several r²SCAN relaxations side by side, in our DFT code (97 atoms): 246 s on 16 vCPUs (AMD EPYC).", "a stretch of the search, which is many r²SCAN relaxations and elastic bands, in our DFT code, 4 runs (97 to 193 atoms): 831 to 6,747 s each on 16 vCPUs (AMD EPYC).", "r²SCAN single point, in our DFT code, 2 runs (97 atoms): 26 to 34 s each on 16 vCPUs (AMD EPYC).", "r²SCAN single point, at the higher cutoff and on the finer mesh, in our DFT code, 4 runs (193 atoms): 351 to 368 s each on 16 vCPUs (AMD EPYC).", "relaxations in r²SCAN and then in HSE06, in our DFT code (97 atoms): 173 s on 16 vCPUs (AMD EPYC).", "elastic bands in r²SCAN and then in HSE06, with their ends' relaxations, in our DFT code, 3 runs (97 atoms): 848 to 1,469 s each on 16 vCPUs (AMD EPYC).", "HSE06 single point, in our DFT code (97 atoms): 139 s on 16 vCPUs (AMD EPYC).", "r²SCAN single points that test a closed shell against spin-polarised states, in our DFT code (193 atoms): 658 s on 16 vCPUs (AMD EPYC).", "r²SCAN and HSE06 single points that test a closed shell against spin-polarised states, in our DFT code, 2 runs (97 atoms): 544 to 759 s each on 16 vCPUs (AMD EPYC)."]}